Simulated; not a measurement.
{"formula": "Ba3Si4As6", "space_group": "P2_1/m", "property": "refractive index and optical absorption", "method": {"name": "r²SCAN+rVV10 by independent particles, moved to HSE06's gap, without excitons, local fields, phonons or spin–orbit coupling", "program": "dft", "known_error": "In our tests on 54 crystals with direct gaps over 1.2 eV, it missed the refractive index measured below the gap by 3% on average, while Abbe numbers were about a quarter too high, and absorption near the edge was often only half the measured."}, "notes": ["Coordinates of k are in the reciprocal axes of the conventional cell."], "caution": "Some of these results are doubtful; see the notes after them.", "structure": {"cell": {"a": 7.801, "b": 7.439, "c": 11.857, "beta": 99.47}, "sites": [["Ba", "2e", 0.0029, 0.25, 0.0123], ["Ba", "2e", 0.4128, 0.25, 0.6491], ["Ba", "2e", 0.908, 0.25, 0.6371], ["Si", "2e", 0.3219, 0.25, 0.2979], ["Si", "2e", 0.8273, 0.25, 0.2984], ["Si", "4f", 0.4779, 0.5802, 0.9128], ["As", "2e", 0.1055, 0.25, 0.4185], ["As", "2e", 0.6035, 0.25, 0.4173], ["As", "4f", 0.2006, 0.0056, 0.8193], ["As", "4f", 0.2909, 0.5054, 0.1803]], "relaxed_in": "r²SCAN+rVV10", "starting_structure": "a guess, made by putting other elements into another crystal's structure, and relaxing or resizing it with learned potentials"}, "values": {"refractive_index_at_long_wavelengths": 3.11, "electronic_permittivity": 9.66, "refractive_index_at_589_nm": 3.66, "refractive_index_at_589_nm_by_polarisation": {"perpendicular to the ab plane": 3.57, "along b": 3.66, "along a": 3.75}, "birefringence_at_long_wavelengths": 0.179, "birefringence_at_589_nm": 0.179, "abbe_number": null, "onset_of_direct_absorption_at_1_per_μm_eV": 1.72, "onset_above_band_gap_eV": 0.81, "onset_of_direct_absorption_at_10_per_μm_eV": 2.46, "direct_absorption_at_589_nm_per_μm": 3.5, "efficiency_of_an_ideal_solar_cell_0.5_μm_thick_by_direct_absorption_percent": 13.4}, "ground_state": {"method": "r²SCAN+rVV10", "program": "dft", "energy_above_hull_meV_per_atom": 0, "magnetic_order": "none"}, "notes_on_the_results": {"notes": ["Every transition is moved up by 0.33 eV, which makes the least direct gap 0.91 eV, as in HSE06. That is also its band gap.", "The transition across r²SCAN+rVV10's least direct gap, at the zone-boundary point k = (0, 0, 0.5), is forbidden or nearly so: its Kane energy 2|p|²/m is under 0.01 eV. The first transition at that point whose mean Kane energy is 1 eV or more lies 1.46 eV higher.", "Direct absorption that is under 1 per μm, but can still matter in a thick piece, begins at the least direct gap of 0.91 eV.", "Some polarisation reaches 1 per μm at 1.65 eV, and at 1.80 eV all of them do, a spread of 0.15 eV. The first polarisation lies at 5° from a and the last perpendicular to the ab plane, 87° apart.", "Up to 8 eV, the mean ε₂, smoothed by 0.1 eV, has a peak of 16 at 4.9 eV.", "Light of 589 nm lies above the direct gap, so the index there is the real part of a complex one, which we haven't tested and which can change fast with the wavelength. The mean index rises by 0.3849 from 656 to 486 nm, for an Abbe number of 6.9, which doesn't count, since the crystal absorbs at or near those wavelengths.", "Sunlight (AM1.5G) offers 52.1 mA/cm² above the band gap of 0.91 eV, of which a film 500 nm thick on a mirror, with no reflection at its front, absorbs 24.2. With only the radiative loss of a perfect absorber with that gap, a film's efficiency would be 13.4%.", "The onsets share the error of HSE06's gap. In our tests on 27 semiconductors to which it gave under 1 eV, HSE06 missed the measured gap by 0.2 eV on average.", "The remaining notes are on the crystal's structure and ground state.", "At its size, the gap in r²SCAN+rVV10 is typically 20 to 40% too narrow, by our tests, and can be under half the real one."]}, "run_times": {"this_property": ["HSE06 single point with band energies (26 atoms, 18 k-points, bands at 6 k-points): 37 s on 32 vCPUs (Intel Xeon).", "r²SCAN+rVV10 single point with independent-particle optics (26 atoms, 48 k-points, 288 bands, k·p interpolation between the k-points): 55 s on 16 vCPUs (AMD EPYC).", "r²SCAN+rVV10 single point with independent-particle optics (26 atoms, 48 k-points, 1 k-point for the optics, 69 empty bands): 24 s on 16 vCPUs (AMD EPYC).", "Together these used 41 vCPU-minutes."]}}